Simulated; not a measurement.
{"formula": "C8H7ClFNO", "space_group": "Cc", "property": "band gap", "method": {"name": "HSE06, without phonons or spin–orbit coupling, but for the values that name the coupling", "program": "dft", "known_error": "In our tests on crystals of molecules or rare-gas atoms, HSE06's gap was 2 to 4.6 eV narrower than our G₀W₀'s and 3.8 narrower than one measured band gap, though 0.3 above one edge of absorption."}, "notes": ["HSE06's band edges were sought on its k-mesh, at points where the ground state's bands lie at or near their edges, and where its own levels pointed to a narrower gap. So a place that symmetry doesn't fix is usually taken from those bands, and is only rough.", "Coordinates of k are in the reciprocal axes of the conventional cell."], "values": {"band_gap_eV": 4.63, "gap_type": "indirect, but nearly direct", "valence_top_at": "near k = (0.49, 0, 0.12)", "conduction_bottom_at": "near k = (0.37, 0, −0.03)", "least_direct_gap_eV": 4.64, "least_direct_gap_at": "near k = (0.46, 0, 0)", "band_gap_with_spin_orbit_eV": 4.63}, "structure": {"cell": {"a": 4.595, "b": 20.03, "c": 8.528, "beta": 94.88}, "sites": [["C", "4a", 0, 0.0221, 0], ["C", "4a", 0.0283, 0.1215, 0.8502], ["C", "4a", 0.0849, 0.2586, 0.5021], ["C", "4a", 0.1837, 0.1987, 0.4104], ["C", "4a", 0.2252, 0.043, 0.1064], ["C", "4a", 0.2608, 0.1435, 0.9537], ["C", "4a", 0.3575, 0.1043, 0.0833], ["C", "4a", 0.3959, 0.4393, 0.3732], ["H", "4a", 0.0379, 0.3794, 0.6634], ["H", "4a", -0.0017, 0.166, 0.3781], ["H", "4a", 0.2765, 0.2148, 0.3031], ["H", "4a", 0.2177, 0.457, 0.2929], ["H", "4a", 0.2973, 0.0115, 0.2053], ["H", "4a", 0.3298, 0.2213, 0.8032], ["H", "4a", 0.4544, 0.3479, 0.2496], ["O", "4a", 0.1711, 0.2704, 0.6401], ["N", "4a", 0.3925, 0.2037, 0.9139], ["Cl", "4a", 0.4532, 0.1506, 0.5204], ["F", "4a", 0.3764, 0.4617, 0.0187]], "relaxed_in": "r²SCAN+rVV10", "starting_structure": "a measured one from the Crystallography Open Database"}, "ground_state": {"method": "r²SCAN+rVV10", "program": "dft", "energy_above_hull_meV_per_atom": 285, "band_gap_eV": 3.82, "magnetic_order": "none"}, "notes_on_the_results": {"notes": ["At their nearest, the two edges' k-points lie 0.21 Å⁻¹ apart.", "Spin–orbit coupling doesn't change the gap in r²SCAN on this structure, and so is taken not to change HSE06's.", "The remaining notes are on the crystal's structure and ground state.", "Its volume ends 7% smaller than in the measured structure from which it began. The calculation leaves out thermal and zero-point expansion."]}, "run_times": {"this_property": ["HSE06 single point with band energies (38 atoms, 20 k-points, bands at 6 k-points): 37 s on 16 vCPUs (Intel Xeon).", "r²SCAN single point, 2 runs (38 atoms): 10 s (36 k-points) and 25 s (108 k-points) on 16 vCPUs (Intel Xeon).", "r²SCAN single point with band energies, 3 runs (38 atoms, 36 k-points): from 14 s (bands at 10 k-points) to 28 s (bands at 81 k-points) on 16 vCPUs (Intel Xeon), summing to 63 s.", "r²SCAN+SOC single point with band energies (38 atoms, 36 k-points, with a search for the band edges over many further k-points): 69 s on 16 vCPUs (AMD EPYC).", "Together these used 54 vCPU-minutes.", "Of these, the runs added for a study of the band edges with spin–orbit coupling (methods run: r²SCAN, r²SCAN+SOC) used 45 vCPU-minutes.", "A calculation may also rest on runs that weren't added for it."]}}